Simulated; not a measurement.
{"formula": "SrAl2SiO3N2", "space_group": "P2_12_12_1", "property": "Seebeck coefficient against doping and temperature", "of": {"carriers": "electrons"}, "method": {"name": "Boltzmann equation at a constant relaxation time, on r²SCAN's bands with spin–orbit coupling", "program": "The DFT code and BoltzTraP2 26.3.1", "known_error": "In our only tests with gaps over 1 eV in r²SCAN, on three oxides and TiCoSb, whose gaps reach 2.2 eV, it fell short of all 14 measured coefficients, typically by a third. Our checks add no k-points between the lines that a note describes, so a value can occasionally be off by several times what they show, above all where many bands cross near an edge, as in a supercell."}, "notes": ["Each mass is that of one parabolic band with as many electrons and the same conductivity or Seebeck coefficient.", "The values without an axis are for grains of all orientations side by side.", "While one sign of carrier conducts, the coefficient depends on how the relaxation time changes with energy, and not on its length. The second set of values has scattering in proportion to the density of states, which in doped crystals missed measurements by more, nearly always falling short, and sometimes had the wrong sign.", "The highest power factor is sought among the dopings of 10¹⁷ to 10²¹ per cm³ that give the coefficient the carriers' own sign, and leave the Fermi level within 0.5 eV of the gap.", "Doping only moves the Fermi level in the static crystal's bands, which is crude at 10²¹ per cm³. Phonon drag and polarons are left out, and whether the crystal can be so doped or so heated isn't calculated.", "The remaining notes are on the crystal's structure and ground state.", "The gap in r²SCAN is typically 20 to 30% too narrow, by our tests."], "values": {"net_doping_per_cm3": [1e+18, 1e+19, 1e+20, 1e+21], "seebeck_coefficient_microvolt_per_K": {"300 K": [-374, -187, -56, null], "600 K": [-464, -270, -104, null], "900 K": [-518, -322, -143, null]}, "seebeck_coefficient_with_scattering_by_density_of_states_microvolt_per_K": {"300 K": [-330, -147, -34, null], "600 K": [-417, -225, -70, null], "900 K": [-468, -273, -101, null]}, "seebeck_coefficient_by_axis_microvolt_per_K": {"a": {"300 K": [-374, -186, -55, null], "600 K": [-464, -270, -104, null], "900 K": [-518, -321, -142, null]}, "b": {"300 K": [-374, -187, -56, null], "600 K": [-464, -270, -104, null], "900 K": [-518, -322, -143, null]}, "c": {"300 K": [null, null, -56, null], "600 K": [-465, -270, -105, null], "900 K": [-519, -322, -144, null]}}, "conductivity_over_relaxation_time_1e18_per_ohm_m_s": {"300 K": [0.07, 0.69, 6.6, null], "600 K": [0.068, 0.68, 6.5, null], "900 K": [0.066, 0.66, 6.3, null]}, "conductivity_over_relaxation_time_by_axis_1e18_per_ohm_m_s": {"a": {"300 K": [0.067, 0.66, 6.3, null], "600 K": [0.065, 0.64, 6.1, null], "900 K": [0.063, 0.62, 6.0, null]}, "b": {"300 K": [0.068, 0.68, 6.5, null], "600 K": [0.067, 0.66, 6.3, null], "900 K": [0.065, 0.64, 6.2, null]}, "c": {"300 K": [null, null, 7.0, null], "600 K": [0.073, 0.72, 7.0, null], "900 K": [0.071, 0.71, 6.8, null]}}, "fermi_level_above_the_conduction_band_bottom_eV": {"300 K": [-0.05, 0.03, 0.19, null], "600 K": [-0.15, -0.02, 0.18, null], "900 K": [-0.27, -0.09, 0.16, null]}, "conductivity_mass_in_electron_masses": {"300 K": [0.4, 0.41, 0.43, null], "600 K": [0.41, 0.42, 0.43, null], "900 K": [0.43, 0.43, 0.44, null]}, "seebeck_mass_in_electron_masses": {"300 K": [0.4, 0.4, 0.4, null], "600 K": [0.4, 0.4, 0.41, null], "900 K": [0.4, 0.4, 0.41, null]}, "highest_power_factor_over_relaxation_time_1e10_W_per_m_K2_s": {"300 K": 2.6, "600 K": 7.2, "900 K": 13}, "doping_at_that_power_factor_per_cm3": {"300 K": 2e+19, "600 K": 6e+19, "900 K": 1e+20}, "seebeck_coefficient_at_that_power_factor_microvolt_per_K": {"300 K": -130, "600 K": -134, "900 K": -135}, "gap_of_these_bands_eV": 4.46}, "structure": {"cell": {"a": 4.934, "b": 8.066, "c": 11.311}, "sites": [["Sr", "4a", 0.0155, 0.0429, 0.164], ["Al", "4a", 0.0032, 0.1632, 0.8382], ["Al", "4a", 0.0143, 0.4715, 0.0427], ["Si", "4a", 0.0031, 0.2979, 0.5747], ["O", "4a", 0.0452, 0.3466, 0.9169], ["O", "4a", 0.1276, 0.2084, 0.6955], ["O", "4a", 0.1517, 0.3689, 0.1679], ["N", "4a", 0.169, 0.9804, 0.9044], ["N", "4a", 0.21, 0.6565, 0.9922]], "relaxed_in": "r²SCAN", "starting_structure": "a calculated one from the Materials Project"}, "ground_state": {"method": "r²SCAN", "program": "dft", "energy_above_hull_meV_per_atom": 3, "magnetic_order": "none"}, "notes_on_the_results": {"notes": ["The bands have a gap of 4.46 eV, against a gap of 4.46 eV without spin–orbit coupling.", "Within 0.3 eV of their bottom, the conduction bands have minima at Γ (one valley).", "The sums count the calculated bands' states within 1.2 eV of the band edges, with BoltzTraP2's limit on the Fermi function's argument (fd._FD_XMAX) set to 60. For the second set, our script finds the mean squared velocity at each energy in bins of 0.005 meV, on up to eight randomly shifted k-meshes.", "BoltzTraP2 interpolated the bands from 212 k-points that symmetry leaves distinct, and misses further points near the edges by about 1 meV. The crystal's lattice planes lie up to 11.3 Å apart, so each k-point near a band edge was put on a line of 12 across the zone, at right angles to those planes. As a check, the sums were repeated with lines of half as many, and with a Fourier series that is smoother from one line to the next, each time with other random shifts. That changes the given tables of Seebeck coefficients and conductivities by 5% or less, with a coefficient's size taken as at least 86 μV/K and at most 500. Any that it changes by over 5%, or doesn't give, is null, as is an axis's coefficient wherever its conductivity is. So is any mass or power factor that rests on one, or itself changes by over 10%, or whose best doping isn't settled.", "A Seebeck coefficient is also null where the Fermi level would lie over 0.5 eV beyond the gap, which wasn't calculated."]}, "run_times": {"this_property": ["r²SCAN+SOC single point with band energies, 3 runs (36 atoms, 24 k-points): from 53 s (bands at 26 k-points) to 76 s (bands at 47 k-points) on 16 vCPUs (AMD EPYC), summing to 3.0 min.", "r²SCAN+SOC single point with band energies (36 atoms, 24 k-points, bands at 138 k-points): 8.3 min on 16 vCPUs (Intel Xeon).", "BoltzTraP2, band interpolation and Boltzmann transport, 3 runs (36 atoms, 24 bands): from 23 s (151 irreducible k-points) to 33 s (212 irreducible k-points) on 4 vCPUs (Intel Xeon), summing to 83 s.", "BoltzTraP2, band interpolation and search for valleys (36 atoms, 24 bands, 80 irreducible k-points): 2 s on 4 vCPUs (Intel Xeon).", "Together these used 3.1 vCPU-hours."]}}